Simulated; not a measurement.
{"formula": "Sc4AuC2Sb", "space_group": "P-6m2", "property": "plasma frequency and Fermi velocity", "method": {"name": "r²SCAN", "program": "The DFT code and BoltzTraP2 26.3.1", "known_error": "In our tests on 28 metals, its plasma frequencies missed the measured ones by 13% in the median and were mostly too high, most of all in the magnets Fe and FeSn, at 1.7 and 2.6 times the measured."}, "notes": ["BoltzTraP2 interpolated the bands from 300 irreducible k-points. The sums over the Fermi surface are at 300 K, without spin–orbit coupling. The plasma frequency is Drude's, unscreened. All electrons are taken to have one mean free path λ, which isn't calculated. Correlations that make electrons heavier are left out.", "These are the figures of the magnetic order that is given, and can change much with that order.", "The remaining notes are on the crystal's structure and ground state.", "r²SCAN can give a metal moments that are too large, or that the real one lacks, and can choose the wrong order."], "caution": "The crystal's structure or ground state is in some doubt; see the notes after the results.", "values": {"plasma_frequency_eV": 3.88, "rms_fermi_velocity_1e5_m_per_s": 5.31, "resistivity_times_mean_free_path_1e-16_ohm_m2": 20.3, "lowest_plasma_frequency_eV": 1.14, "highest_plasma_frequency_eV": 4.68, "resistivity_times_mean_free_path_along_best_axis_1e-16_ohm_m2": 14.2, "resistivity_times_mean_free_path_along_worst_axis_1e-16_ohm_m2": 145, "spin_polarisation_of_current_percent": 1}, "structure": {"cell": {"a": 3.409, "c": 13.816}, "sites": [["Sc", "2g", 0, 0, 0.3276], ["Sc", "2h", "1/3", "2/3", 0.1537], ["Au", "1a", 0, 0, 0], ["C", "2i", "2/3", "1/3", 0.2428], ["Sb", "1d", "1/3", "2/3", 0.5]], "relaxed_in": "r²SCAN", "starting_structure": "a calculated one from the Open Quantum Materials Database"}, "ground_state": {"method": "r²SCAN", "program": "dft", "energy_above_hull_meV_per_atom": 34, "magnetic_order": "ferromagnetic", "kind_of_order_is_decided_in_this_method": false}, "notes_on_the_results": {"notes": ["The plasma frequency is 4.68 eV in the ab plane and 1.14 along c, with a root mean square of 3.88.", "The resistivity times λ is 14.2 × 10⁻¹⁶ Ω m² in the ab plane and 145 along c, with a harmonic mean of 20.3.", "The mean plasma frequency is 2.75 eV for the majority spin and 2.73 eV for the minority spin, which add in squares. In these sums the two spins have 0.21 and 0.15 states per eV and atom, with root-mean-square velocities of 4.95 and 5.78 × 10⁵ m/s. With one relaxation time, the current's spin polarisation is 1%, in favour of the majority spin.", "The remaining notes are on the crystal's structure and ground state.", "The magnetic order is undecided, since a rougher run with opposed spins, which are slight within the atomic spheres, ended near or below parallel spins and wasn't followed up."]}, "run_times": {"this_property": ["r²SCAN single point with band energies, 5 runs (8 atoms, 900 k-points, spin-polarised): from 15 s (bands at 72 k-points) to 31 s (bands at 320 k-points) on 16 vCPUs (AMD EPYC), summing to 1.9 min.", "BoltzTraP2, band interpolation and Boltzmann transport, 3 runs (8 atoms): from 9 s (9 bands, 120 irreducible k-points) to 12 s (10 bands, 300 irreducible k-points) on 4 vCPUs (AMD EPYC), summing to 33 s.", "Together these used 33 vCPU-minutes."]}}